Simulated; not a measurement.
{"formula": "CdP2", "space_group": "P4_32_12", "property": "point defect", "of": {"defect": "O on P's site", "site": ["P", "8b", 0.0202, 0.0231, 0.626]}, "method": {"name": "DD-RSH-CAM supercell at one k-point, with the atoms held where r²SCAN left them after a search in PBEsol, and corrected for its size", "program": "VASP 6.6.1, with our DFT code for the band gap and the permittivities, and pydefect 0.10.1 for the correction", "known_error": "Seventeen donors' levels were 0.19 eV from measured ones on average, but the six deeper than 0.1 eV were 0.4 off and the worst 1.7."}, "notes": ["Charges from +1 to −1 were calculated, in a supercell of 96 atoms whose images lie 10.6 Å apart. There, at one mean-value k-point, away from Γ, VASP relaxed eleven defect structures with PBEsol, and then, with r²SCAN, the best at each charge that the defect held. A relaxation stops, often at its first step in the second functional, once it is predicted to gain under 4 meV more in the first or 8 meV in the second, and that gain is counted. One that runs out of steps may have up to 50 meV left. The size correction (after Kumagai and Oba) uses a static permittivity of 10.4 to 10.8 by axis. Of two sites it is on the one that is lowest at a charge of +1, by 0.27 eV in PBEsol. Its other charges were started only there, and on another site its levels may differ.", "Only the nearest neighbours are listed, so longer bonds may be left out.", "The remaining notes are on the crystal's structure and ground state.", "The gap in r²SCAN is typically 20 to 30% too narrow, by our tests."], "caution": "Some of these results are doubtful; see the notes after them.", "values": {"host_band_gap_eV": 2.2, "stable_charges": [1, -1], "transition_levels": [{"charges": "+1/-1", "above_valence_band_eV": 1.18, "below_conduction_band_eV": 1.02}]}, "structure": {"cell": {"a": 5.317, "c": 19.838}, "sites": [["Cd", "8b", 0.1264, 0.3477, 0.2016], ["P", "8b", 0.0202, 0.0231, 0.626], ["P", "8b", 0.1925, 0.7147, 0.4348]], "relaxed_in": "r²SCAN", "starting_structure": "a calculated one from the Materials Project"}, "ground_state": {"method": "r²SCAN", "program": "our DFT code", "energy_above_hull_meV_per_atom": 0, "magnetic_order": "none"}, "notes_on_the_results": {"notes": ["VASP then ran DD-RSH-CAM on three of the defect's structures and on the perfect cell, with the atoms held. Those are the states that were stable in r²SCAN or might become so, and the hybrid hasn't tested any other charge. The valence-band top is the perfect cell's highest level, moved by r²SCAN's step from its k-point to the true top, and the gap of 2.2 eV is DD-RSH-CAM's by our DFT code. DD-RSH-CAM's share of exact exchange falls from 100% at short range to 11% at long range, which is the inverse of the crystal's electronic permittivity, and is half way between at 0.4 Å.", "As the Fermi level rises through the gap, the defect's charge goes from +1 to −1. (+1/−1) lies 1.18 eV above the valence-band top and 1.02 eV below the conduction-band bottom. It takes more than one electron at once (negative U), and there the charge 0 lies 0.19 eV higher.", "Counting from the valence-band top, the study from r²SCAN's energies, in HSE06's gap of 2.1 eV, has (+1/−1) at 1.01 eV. That puts (+1/−1) 1.13 eV below HSE06's conduction-band bottom.", "At a charge of +1, it has 2 P at 1.70 to 1.74 Å, where P had 2 P at 2.17 to 2.22 Å and 2 Cd at 2.60 Å (of which 2 Cd are now 3.24 to 3.28 Å away), and lies 0.4 Å off the site. At a charge of −1, it has 1 P at 1.61 Å and 2 Cd at 2.37 Å, where P had 2 P at 2.17 to 2.22 Å and 2 Cd at 2.60 Å (of which 1 P is now 2.95 Å away), and lies 0.9 Å off the site.", "At a charge of 0, DD-RSH-CAM leaves a force of 1.0 eV/Å, net of any in the perfect cell, on an atom of a localised state that misses being stable by 0.19 eV, so that state might gain up to some tenths of an eV by relaxing."]}, "run_times": {"this_property": ["Our DFT code, r²SCAN DFPT permittivity and Born charges with their ground state (24 atoms, 32 k-points, further k-points of its own for the field's response): 54 s on 16 vCPUs (AMD EPYC).", "Our DFT code, RPA@r²SCAN dielectric matrix at one q-point with its ground state (24 atoms, 2 k-points, 2,340 empty bands, 100 eV screening cutoff): 1.9 min on 16 vCPUs (AMD EPYC).", "Our DFT code, DD-RSH-CAM single point (24 atoms, 18 k-points): 2.4 min on 16 vCPUs (AMD EPYC).", "Our DFT code, DD-RSH-CAM's screened stand-in single point with band energies (24 atoms, 18 k-points, bands at 4 k-points): 4.2 min on 16 vCPUs (AMD EPYC).", "Our DFT code, r²SCAN single point (24 atoms, 18 k-points): 18 s on 4 vCPUs (AMD EPYC).", "Our DFT code, HSE06 single point with band energies (24 atoms, 18 k-points, bands at 4 k-points): 2.9 min on 16 vCPUs (AMD EPYC).", "Our DFT code, r²SCAN single point with band energies (24 atoms, 36 k-points, bands at 4 k-points): 22 s on 4 vCPUs (AMD EPYC).", "Our DFT code, r²SCAN DFPT Γ-point phonons, permittivity and Born charges with their ground state (24 atoms, 32 k-points, further k-points of its own for the field's response): 2.2 min on 16 vCPUs (AMD EPYC).", "pydefect, finite-size charge corrections, 12 runs: 2 to 3 s each on 4 vCPUs (AMD EPYC), summing to 35 s.", "Its runs, timed or not, include those on the perfect crystal, and the semilocal search for the defect's structures."]}}